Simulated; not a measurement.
{"formula": "NaZn(OH)3·3H2O", "space_group": "P-1", "property": "band gap", "method": {"name": "HSE06, without phonons or spin–orbit coupling, but for the values that name the coupling", "program": "dft", "known_error": "In our tests on crystals other than halides to which it gave 4 to 6 eV, HSE06 missed 14 measured band gaps by 0.4 eV on average, nearly always too narrow, and 28 edges of absorption by as much, either way."}, "notes": ["Coordinates of k are in the reciprocal axes of the conventional cell.", "The remaining notes are on the crystal's structure and ground state.", "A crystal with this formula and space group has been made, but this one began from another, predicted structure, and needn't have the same arrangement of atoms."], "values": {"band_gap_eV": 5.63, "gap_type": "indirect, but nearly direct", "valence_top_at": "zone-boundary point k = (0, 0, 0.5)", "conduction_bottom_at": "Γ", "least_direct_gap_eV": 5.64, "least_direct_gap_at": "Γ", "band_gap_with_spin_orbit_eV": 5.62}, "structure": {"cell": {"a": 3.275, "b": 7.987, "c": 11.036, "alpha": 83.93, "beta": 80.75, "gamma": 85.69}, "sites": [["Na", "2i", 0.0825, 0.2142, 0.2263], ["Zn", "2i", 0.4053, 0.5869, 0.3268], ["O", "2i", 0.1317, 0.9774, 0.1228], ["O", "2i", 0.0842, 0.5467, 0.6501], ["O", "2i", 0.2887, 0.7705, 0.4336], ["O", "2i", 0.3588, 0.6625, 0.9066], ["O", "2i", 0.5017, 0.6639, 0.149], ["O", "2i", 0.5246, 0.1005, 0.3626], ["H", "2i", 0.0059, 0.8121, 0.4291], ["H", "2i", 0.1206, 0.0289, 0.9111], ["H", "2i", 0.1272, 0.6187, 0.5722], ["H", "2i", 0.2532, 0.8611, 0.1348], ["H", "2i", 0.2085, 0.3134, 0.8715], ["H", "2i", 0.4115, 0.6699, 0.9906], ["H", "2i", 0.414, 0.8585, 0.5618], ["H", "2i", 0.4589, 0.9819, 0.3821], ["H", "2i", 0.4109, 0.5424, 0.893]], "relaxed_in": "r²SCAN+rVV10", "starting_structure": "a calculated one from the Alexandria database"}, "ground_state": {"method": "r²SCAN+rVV10", "program": "dft", "energy_above_hull_meV_per_atom": 8, "band_gap_eV": 4.15, "magnetic_order": "none"}, "notes_on_the_results": {"notes": ["At their nearest, the two edges' k-points lie 0.29 Å⁻¹ apart.", "The gap with spin–orbit coupling is HSE06's, less the 0.01 eV that the coupling takes from the gap in r²SCAN on this structure."]}, "run_times": {"this_property": ["HSE06 single point with band energies (34 atoms, 24 k-points, bands at 4 k-points): 17 s on 16 vCPUs (Intel Xeon).", "r²SCAN single point, 2 runs (34 atoms): 6 s (32 k-points) and 23 s (144 k-points) on 16 vCPUs (Intel Xeon).", "r²SCAN single point with band energies, 2 runs (34 atoms, 32 k-points): 8 s (bands at 15 k-points) and 32 s (bands at 129 k-points) on 16 vCPUs (Intel Xeon).", "r²SCAN+SOC single point with band energies (34 atoms, 32 k-points, with a search for the band edges over many further k-points): 42 s on 16 vCPUs (Intel Xeon).", "Together these used 34 vCPU-minutes.", "Of these, the runs added for a study of the band edges with spin–orbit coupling (methods run: r²SCAN, r²SCAN+SOC) used 30 vCPU-minutes.", "A calculation may also rest on runs that weren't added for it."]}}